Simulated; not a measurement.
{"formula": "YFeO3", "space_group": "P6_3cm", "property": "relaxed structure and formation energy", "method": {"name": "r²SCAN+U (U = 2.5 eV on Fe)", "program": "dft", "known_error": "On oxides and halides with a U in our tests, it missed measured formation enthalpies by 0.03 eV per atom and volumes by 1% on average. Its competing phases and elements may have used any of our builds. Put on one zero, their energies agreed within 0.13 meV per atom in nine of ten, but about one magnetic run in fifty ended in another state."}, "notes": ["A learned potential took the relaxation's first steps, and DFT finished it. No distortion of lower symmetry was looked for, except any that an order of spins or orbitals brings, so the crystal may be unstable against one.", "The hull is built from a list of measured and predicted phases of these elements, in the same method. Most of those were relaxed by a learned potential and then loosely by DFT, which in a few left the potential's cell as it was.", "The energies of the metals with a U, and of O₂, F₂ and Cl₂, each have a shift that is fitted to measured formation enthalpies.", "A label such as Y1 counts that element's sites, in the structure's order.", "The formation energy is relative to hcp Y (ferromagnetic in r²SCAN, unlike the real metal; the moments lower that metal by about 40 meV per Y atom), Fe's fitted energy and O₂'s fitted energy.", "The relaxed crystal is itself among the listed phases, one from the Materials Project.", "Its gap is called direct or indirect in the zone of the magnetic cell, which is twice as large as the crystal's primitive cell and folds its bands.", "In our tests on oxides, the gap in r²SCAN with a U missed measured ones by 0.5 eV on average, and was about as often too wide as too narrow.", "r²SCAN+U can choose the wrong magnetic order, or give one to a crystal that really has none."], "caution": "Some of these results are doubtful; see the notes after them.", "structure": {"cell": {"a": 6.075, "c": 11.754}, "sites": [["Y", "2a", 0, 0, 0], ["Y", "4b", "1/3", "2/3", 0.0425], ["Fe", "6c", 0.3341, 0, 0.2753], ["O", "2a", 0, 0, 0.2974], ["O", "4b", "1/3", "2/3", 0.2571], ["O", "6c", 0.3065, 0, 0.1114], ["O", "6c", 0.3597, 0, 0.4381]], "relaxed_in": "r²SCAN+U (U = 2.5 eV on Fe)", "before_relaxation": {"source": "a calculated one from the Materials Project", "space_group": "P6_3cm", "cell": {"a": 6.1, "c": 11.685}, "sites": [["Y", "2a", 0, 0, 0], ["Y", "4b", "1/3", "2/3", 0.0434], ["Fe", "6c", 0.334, 0, 0.2756], ["O", "2a", 0, 0, 0.2989], ["O", "4b", "1/3", "2/3", 0.2552], ["O", "6c", 0.3058, 0, 0.1111], ["O", "6c", 0.3606, 0, 0.4383]]}}, "values": {"formation_energy_eV_per_atom": -2.846, "energy_above_hull_meV_per_atom": 25, "band_gap_eV": 2.01, "gap_is_direct": true, "least_direct_gap_eV": 2.01, "density_g_per_cm3": 5.11, "volume_Å3_per_atom": 12.52, "magnetic_order": "antiferromagnetic", "kind_of_order_is_decided_in_this_method": false, "net_moment_μB_per_formula_unit": 0.0, "dimensions_of_bonding": 3, "is_polar": true, "nearest_neighbours_Å": {"Fe–O": 1.92, "Y–O": 2.26}, "neighbours": {"Y1 and Y2": "7 O at 2.26 to 2.52 Å [more O from 3.35 Å]", "Fe": "5 O at 1.92 to 2.05 Å [FeO₅ trigonal bipyramid]", "O1 and O2": "3 Fe at 2.03 to 2.05 Å and 1 Y at 2.38 to 2.52 Å", "O3 and O4": "1 Fe at 1.92 to 1.93 Å and 3 Y at 2.26 to 2.30 Å"}, "shortest_distances_of_other_pairs_Å": {"Y–Fe": 3.33, "Fe–Fe": 3.5, "Y–Y": 3.51}, "lowest_mixture_of_other_formulas": [{"formula": "Y3Fe5O12", "space_group": "Ia-3d", "share_of_atoms": 0.8, "formation_energy_eV_per_atom": -2.583, "structure_is_from": "the Materials Project"}, {"formula": "Y2O3", "space_group": "Ia-3", "share_of_atoms": 0.2, "formation_energy_eV_per_atom": -3.96, "structure_is_from": "the Materials Project"}], "energy_above_that_mixture_meV_per_atom": 12}, "measured": ["Measured on YFeO3 (Pnma): band gap 2.6 eV (n-type electrode).", "Measured on YFeO3 (Pnma): band gap 2.6 eV (n-type).", "Measured on YFeO3 (Pnma): band gap 2.58 eV.", "Measured on YFeO3 (Pnma): band gap 2.6 eV.", "Measured on YFeO3 (perovskite, Pnma): density 5.667 g/cm³ (from unit-cell volume).", "Measured on YFeO3 (Pnma): volume 11.19 Å³/atom (diffraction)."], "notes_on_the_results": {"notes": ["Through its 7 O, each Y shares edges with 6 Y and 3 Fe, and corners with 3 Fe. Through its 5 O, Fe shares edges with 3 Y, and corners with 3 Y and 6 Fe (Fe–O–Fe 118 to 119°).", "The crystal lies 25 meV per atom above another structure of this formula, a measured one (COD 2101386) in space group Pnma. That structure has a formation energy of −2.871 eV per atom and 11.3 Å³ per atom, and is listed with 20 atoms in its primitive cell. On its own mesh of k-points, that structure's gap is 2.8 eV in r²SCAN+U (a full calculation may find another magnetic order, and a gap that differs by about 1 eV).", "The magnetic order is undecided, since the lowest states are too close to rank with confidence.", "In rougher runs, whose k-points may differ, another magnetic order lies only 0.2 meV per Fe above the one that is given, and has a gap in r²SCAN+U that is about 0.4 eV narrower.", "A non-collinear magnetic order, of which none was calculated, is likely to be lower.", "In its magnetic order, a distortion shifts atoms by up to 0.03 Å, which is averaged out in the structure that is given. Before that averaging, Fe has 5 O at 1.92 to 2.05 Å.", "Occupations of the d shells' natural orbitals, out of 1 for each spin, with U = 2.5 eV on Fe: Fe, majority 1.00 × 2, 0.99 × 2, 0.98 and minority 0.29, 0.16, 0.15, 0.11 × 2."]}, "run_times": {"relaxation_and_ground_state": ["The learned potential PET-OMat, first guess at the structure, which DFT may not use (30 atoms): 10 s on 4 vCPUs (AMD EPYC).", "r²SCAN+U single point, 5 runs (30 atoms, 32 k-points, spin-polarised): from 25 s to 41 s (both of those: light settings) on 4 vCPUs (Intel Xeon), summing to 2.6 min.", "r²SCAN+U single point, 17 runs (spin-polarised): from 10 s (30 atoms, 32 k-points, light settings) to 51 s (60 atoms, 16 k-points, light settings) on 16 vCPUs, summing to 6.2 min.", "r²SCAN+U relaxation, 4 runs (spin-polarised): from 14 s (30 atoms, 32 k-points, 6 steps) to 58 s (60 atoms, 16 k-points, 5 steps) on 16 vCPUs, summing to 1.9 min.", "r²SCAN+U single point (30 atoms, 32 k-points, light settings): 36 s on 4 vCPUs (Intel Xeon).", "r²SCAN+U single point with band energies, 3 runs (60 atoms, 54 k-points, spin-polarised): from 1.9 min (bands at 42 k-points) to 3.1 min (bands at 34 k-points) on 16 vCPUs, summing to 8.0 min.", "Together these used 4.5 vCPU-hours."]}}